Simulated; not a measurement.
{"formula": "MnH2Te2", "space_group": "C2/m", "property": "band gap", "method": {"name": "HSE06, without phonons or spin–orbit coupling", "program": "dft", "known_error": "In our tests HSE06 left no gap in two magnets that are measured to have one of about 1 eV or more."}, "notes": ["The calculation keeps the crystal's symmetry, so it could miss a gap that needs orbitals or charges to order, or atoms to pair.", "The remaining notes are on the crystal's structure and ground state.", "r²SCAN+rVV10 can give a metal moments that are too large, or that the real one lacks, and can choose the wrong order."], "caution": "The crystal's structure or ground state is in some doubt; see the notes after the results.", "values": {"band_gap_eV": 0.0}, "structure": {"cell": {"a": 6.543, "b": 3.801, "c": 9.179, "beta": 90.88}, "sites": [["Mn", "2a", 0, 0, 0], ["H", "4i", 0.0433, 0, 0.5269], ["Te", "4i", 0.331, 0, 0.8284]], "relaxed_in": "r²SCAN+rVV10", "starting_structure": "a calculated one from the Alexandria database"}, "ground_state": {"method": "r²SCAN+rVV10", "program": "dft", "energy_above_hull_meV_per_atom": 42, "band_gap_eV": 0.0, "band_gap_with_spin_orbit_eV": 0.0, "magnetic_order": "ferromagnetic", "kind_of_order_is_decided_in_this_method": false}, "notes_on_the_results": {"notes": ["Neither spin has a gap at the Fermi level in HSE06.", "The remaining notes are on the crystal's structure and ground state.", "The magnetic order is undecided, since the lowest states are too close to rank with confidence."]}, "run_times": {"this_property": ["HSE06 single point with band energies, 2 runs (5 atoms, 144 k-points, bands at 6 k-points, spin-polarised): 29 to 32 s each on 16 vCPUs.", "PBEsol+U single point, 2 runs (5 atoms, 30 k-points, spin-polarised): 5 to 6 s each on 4 vCPUs.", "PBEsol+U search for the lowest filling of the orbitals (5 atoms, 30 k-points, spin-polarised, light settings): 3 s on 4 vCPUs (AMD EPYC).", "Together these used 17 vCPU-minutes."]}}